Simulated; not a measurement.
{"material": "Ag(001) on Ta₂O₅(100) (B-type pentoxide structure)", "family": "metal films on oxides and halides", "design": {"metal": "Ag(001)", "substrate": "Ta2O5(100)"}, "interface": "Ag(001) on Ta₂O₅(100) (B-type pentoxide structure)", "metal_structure": "fcc", "model": "A clean film on a clean face, at 0 K. It is strained to a common cell with at least six of its atoms to a layer, and never to a smaller one or a multiple of that, even where the two lattices match, so it usually meets the face at many different sites. The work of adhesion is the work to part them, or twice the metal's surface energy if that is less. The contact angle follows from it by the Young–Dupré equation.", "method": "r²SCAN+rVV10 with PAW at 450 eV, in the DFT code. The learned potential PET-MAD searched for the face's reconstruction and the film's placing, and DFT relaxed the lowest that it found, with the ceramic's lower half held and the film's outer layers rigid. There is no dipole correction. Each material's crystal and surface energy, and an insulator's band edges, were calculated once beforehand, and aren't among this design's timed runs.", "check_against_measurements": {"summary": "The work of adhesion was compared with published wetting, mostly read at second hand (Harding 1970, Ogino 1973, Li 1992, Gladkikh 2015, and others). Nearly all is of liquid drops, whose works were divided by 0.78, the median ratio of the liquids' measured tensions to the calculated surface energies. On 46 pairs, changes were 0.73 J/m² off, against 0.84 for predicting none, but changes of substrate alone were no better than predicting none, and Fe, Co and Ni on silica came out about 1 J/m² too low. So the least change is supported only for a change of metal. A single contact angle, fitted to all pairs, does better, at 0.60. Pairs that reacted in the laboratory were left out, though some are allowed here, such as Ti on MgO. The angle was not scored, and the height and the barrier are unchecked. Three pairs that were found later, on Y₂O₃ and BaTiO₃, were missed by 0.4 to 0.6 J/m², and leave those figures nearly as they are. Only 16 of the listed crystals were compared, so the rest are unchecked, as are films of Sb, Bi and compounds.", "properties": {"work of adhesion": {"bar": "missed, with an error in a change of 0.73 J/m² where at most 0.45 was allowed, and 73% of signs right where 80% were needed", "least_change_taken_as_resolved": "0.8 J/m²"}}, "failed": {"a work of adhesion's change between two substrates": "an error in a change of 0.68 J/m², against a bar of 0.45 and 0.60 for predicting no change"}}, "warnings": ["A barrier below about 1 eV may be no barrier at all, since r²SCAN's Fermi level stops near its own conduction edge, which lies up to 0.8 eV below HSE06's.", "There is no Hubbard U, and no spin unless the metal is a magnet, so electrons that pass to the oxide's cations are poorly described."], "work_of_adhesion_J_per_m2": 0.71, "work_to_part_J_per_m2": 0.71, "work_to_part_before_sides_relax_J_per_m2": 0.75, "work_to_part_by_PET_MAD_J_per_m2": 0.49, "given_back_as_sides_relax_J_per_m2": {"film": 0.0, "ceramic": 0.04}, "contact_angle_degrees": 117, "metal_surface_energy_J_per_m2": 1.29, "ceramic_surface_energy_mean_of_both_faces_J_per_m2": 1.26, "first_layer_above_highest_ceramic_atom_angstrom": 2.26, "first_layer_to_nearest_ceramic_atom": {"Ag–O": {"least_angstrom": 2.36, "mean_angstrom": 2.67, "film_atoms": 10, "film_atoms_near_the_least": 6, "near_means_within_angstrom": 0.35}, "Ag–Ta": {"least_angstrom": 3.36, "mean_angstrom": 3.46, "film_atoms": 10, "film_atoms_near_the_least": 10, "near_means_within_angstrom": 0.35}}, "in_the_top_angstrom_of_a_cell_of_the_bare_face": "4 O and 2 Ta", "area_angstrom2": 80.1, "film_principal_strains": [0.0089, -0.0436], "angle_as_laid_between_film_shortest_in_plane_bond_and_face_shortest_repeat_degrees": 0.0, "k_mesh": [5, 2, 1], "electron_barrier_with_HSE06_edges_eV": 0.42, "ceramic_HSE06_gap_on_its_mesh_eV": 4.79, "barrier_range_over_the_middle_atoms_eV": 0.09, "barrier_definition": "The bulk's HSE06 conduction edge, lined up on the electrostatic potential at the slab's middle atoms, less the slab's r²SCAN+rVV10 Fermi level. The range is the span of those atoms' line-ups. That span is between single sites of a thin, relaxed slab, and isn't the mean's error. In 173 test designs the innermost atoms alone moved the mean by at most about 0.25 eV.", "bulk_HSE06_and_r2SCAN_edges_seconds_on_16_CPUs": 100, "crystals": ["Ta₂O₅ is indexed in C2/c, with a = 12.782 Å, b = 4.846 Å, c = 5.512 Å, β = 104.2°, as DFT relaxed it. It started from the Crystallography Open Database's entry 1528678, of Nb2O5, which PET-MAD relaxed first."], "structure_relaxed_by_PET_MAD": {"cell_angstrom": [[0.0, 5.512, 0.0], [-14.537, 0.0, 0.0], [0.0, 0.0, 31.032]], "elements": ["O", "O", "O", "O", "O", "O", "Ta", "Ta", "Ta", "Ta", "Ta", "Ta", "O", "O", "O", "O", "O", "O", "O", "O", "O", "O", "O", "O", "O", "O", "O", "O", "O", "O", "Ta", "Ta", "Ta", "Ta", "Ta", "Ta", "O", "O", "O", "O", "O", "O", "O", "O", "O", "O", "O", "O", "Ta", "Ta", "Ta", "Ta", "Ta", "Ta", "O", "O", "O", "O", "O", "O", "O", "O", "O", "O", "O", "O", "O", "O", "O", "O", "O", "O", "Ta", "Ta", "Ta", "Ta", "Ta", "Ta", "O", "O", "O", "O", "O", "O", "Ag", "Ag", "Ag", "Ag", "Ag", "Ag", "Ag", "Ag", "Ag", "Ag", "Ag", "Ag", "Ag", "Ag", "Ag", "Ag", "Ag", "Ag", "Ag", "Ag", "Ag", "Ag", "Ag", "Ag", "Ag", "Ag", "Ag", "Ag", "Ag", "Ag", "Ag", "Ag", "Ag", "Ag", "Ag", "Ag", "Ag", "Ag", "Ag", "Ag"], "positions_angstrom": [[-9.545, 0.429, 5.5], [-4.699, 0.429, 5.5], [-14.391, 0.429, 5.5], [-4.989, 3.185, 5.5], [-0.143, 3.185, 5.5], [-9.835, 3.185, 5.5], [-8.612, 4.433, 6.303], [-3.766, 4.433, 6.303], [-13.458, 4.433, 6.303], [-5.924, 1.677, 6.302], [-1.078, 1.677, 6.302], [-10.769, 1.677, 6.302], [-7.401, 2.927, 6.341], [-2.555, 2.927, 6.341], [-12.247, 2.927, 6.341], [-7.133, 0.17, 6.339], [-2.287, 0.17, 6.339], [-11.979, 0.17, 6.339], [-9.205, 4.53, 8.094], [-4.359, 4.53, 8.094], [-14.05, 4.53, 8.094], [-5.333, 1.773, 8.094], [-0.487, 1.773, 8.094], [-10.179, 1.773, 8.094], [-6.991, 3.645, 9.439], [-2.145, 3.645, 9.439], [-11.836, 3.645, 9.439], [-7.547, 0.889, 9.439], [-2.701, 0.889, 9.439], [-12.393, 0.889, 9.439], [-6.042, 2.117, 9.828], [-1.196, 2.117, 9.828], [-10.888, 2.117, 9.828], [-8.495, 4.873, 9.827], [-3.649, 4.873, 9.827], [-13.341, 4.873, 9.827], [-5.196, 0.32, 10.637], [-0.35, 0.32, 10.637], [-10.042, 0.32, 10.637], [-9.341, 3.076, 10.637], [-4.496, 3.076, 10.637], [-14.187, 3.076, 10.637], [-6.92, 2.001, 11.776], [-2.077, 1.998, 11.776], [-11.769, 1.998, 11.78], [-7.614, 4.755, 11.775], [-2.772, 4.758, 11.776], [-12.46, 4.756, 11.78], [-6.056, 0.184, 12.523], [-1.216, 0.186, 12.533], [-10.899, 0.184, 12.524], [-8.477, 2.943, 12.533], [-3.636, 2.941, 12.523], [-13.331, 2.941, 12.524], [-5.125, 4.18, 12.975], [-0.283, 4.181, 12.968], [-9.969, 4.179, 12.974], [-9.41, 1.426, 12.967], [-4.568, 1.425, 12.974], [-14.262, 1.424, 12.973], [-7.768, 3.307, 14.321], [-2.89, 3.312, 14.292], [-12.637, 3.307, 14.316], [-6.803, 0.555, 14.292], [-1.929, 0.548, 14.32], [-11.594, 0.548, 14.316], [-9.524, 4.917, 16.102], [-4.673, 4.976, 15.976], [-14.431, 4.914, 16.061], [-5.015, 2.22, 15.973], [-0.168, 2.162, 16.093], [-9.797, 2.156, 16.061], [-8.329, 3.402, 16.09], [-3.525, 3.419, 16.034], [-13.23, 3.402, 16.071], [-6.162, 0.664, 16.031], [-1.361, 0.646, 16.088], [-10.998, 0.646, 16.071], [-7.378, 1.896, 16.959], [-2.628, 1.893, 16.918], [-12.251, 1.894, 16.898], [-7.06, 4.65, 16.916], [-2.309, 4.652, 16.962], [-11.979, 4.652, 16.9], [-23.733, 4.696, 19.306], [-20.78, 4.683, 19.237], [-17.901, 4.689, 19.266], [-14.97, 4.691, 19.276], [-26.613, 4.692, 19.282], [-23.832, 7.447, 19.28], [-20.896, 7.448, 19.263], [-18.018, 7.437, 19.237], [-15.07, 7.452, 19.308], [-26.726, 7.448, 19.28], [-25.222, 6.07, 21.369], [-22.292, 6.068, 21.353], [-19.401, 6.062, 21.328], [-16.499, 6.067, 21.357], [-13.577, 6.066, 21.36], [-25.221, 3.309, 21.362], [-22.297, 3.313, 21.356], [-19.396, 3.305, 21.328], [-16.504, 3.311, 21.356], [-13.576, 3.315, 21.368], [-23.759, 4.687, 23.494], [-20.852, 4.687, 23.494], [-17.944, 4.687, 23.494], [-15.037, 4.687, 23.494], [-26.666, 4.687, 23.494], [-23.759, 7.443, 23.494], [-20.852, 7.443, 23.494], [-17.944, 7.443, 23.494], [-15.037, 7.443, 23.494], [-26.666, 7.443, 23.494], [-25.213, 6.065, 25.532], [-22.305, 6.065, 25.532], [-19.398, 6.065, 25.532], [-16.49, 6.065, 25.532], [-13.583, 6.065, 25.532], [-25.213, 3.309, 25.532], [-22.305, 3.309, 25.532], [-19.398, 3.309, 25.532], [-16.49, 3.309, 25.532], [-13.583, 3.309, 25.532]]}, "structure_relaxed_by_DFT": {"cell_angstrom": [[0.0, 5.512, 0.0], [-14.537, 0.0, 0.0], [0.0, 0.0, 31.032]], "elements": ["O", "O", "O", "O", "O", "O", "Ta", "Ta", "Ta", "Ta", "Ta", "Ta", "O", "O", "O", "O", "O", "O", "O", "O", "O", "O", "O", "O", "O", "O", "O", "O", "O", "O", "Ta", "Ta", "Ta", "Ta", "Ta", "Ta", "O", "O", "O", "O", "O", "O", "O", "O", "O", "O", "O", "O", "Ta", "Ta", "Ta", "Ta", "Ta", "Ta", "O", "O", "O", "O", "O", "O", "O", "O", "O", "O", "O", "O", "O", "O", "O", "O", "O", "O", "Ta", "Ta", "Ta", "Ta", "Ta", "Ta", "O", "O", "O", "O", "O", "O", "Ag", "Ag", "Ag", "Ag", "Ag", "Ag", "Ag", "Ag", "Ag", "Ag", "Ag", "Ag", "Ag", "Ag", "Ag", "Ag", "Ag", "Ag", "Ag", "Ag", "Ag", "Ag", "Ag", "Ag", "Ag", "Ag", "Ag", "Ag", "Ag", "Ag", "Ag", "Ag", "Ag", "Ag", "Ag", "Ag", "Ag", "Ag", "Ag", "Ag"], "positions_angstrom": [[-9.545, 0.429, 5.5], [-4.699, 0.429, 5.5], [-14.391, 0.429, 5.5], [-4.989, 3.185, 5.5], [-0.143, 3.185, 5.5], [-9.835, 3.185, 5.5], [-8.612, 4.433, 6.303], [-3.766, 4.433, 6.303], [-13.458, 4.433, 6.303], [-5.924, 1.677, 6.302], [-1.078, 1.677, 6.302], [-10.769, 1.677, 6.302], [-7.401, 2.927, 6.341], [-2.555, 2.927, 6.341], [-12.247, 2.927, 6.341], [-7.133, 0.17, 6.339], [-2.287, 0.17, 6.339], [-11.979, 0.17, 6.339], [-9.205, 4.53, 8.094], [-4.359, 4.53, 8.094], [-14.05, 4.53, 8.094], [-5.333, 1.773, 8.094], [-0.487, 1.773, 8.094], [-10.179, 1.773, 8.094], [-6.991, 3.645, 9.439], [-2.145, 3.645, 9.439], [-11.836, 3.645, 9.439], [-7.547, 0.889, 9.439], [-2.701, 0.889, 9.439], [-12.393, 0.889, 9.439], [-6.042, 2.117, 9.828], [-1.196, 2.117, 9.828], [-10.888, 2.117, 9.828], [-8.495, 4.873, 9.827], [-3.649, 4.873, 9.827], [-13.341, 4.873, 9.827], [-5.196, 0.32, 10.637], [-0.35, 0.32, 10.637], [-10.042, 0.32, 10.637], [-9.341, 3.076, 10.637], [-4.496, 3.076, 10.637], [-14.187, 3.076, 10.637], [-6.92, 2.016, 11.75], [-2.076, 2.013, 11.749], [-11.767, 2.013, 11.751], [-7.617, 4.769, 11.75], [-2.773, 4.772, 11.75], [-12.463, 4.769, 11.751], [-6.068, 0.215, 12.546], [-1.226, 0.216, 12.559], [-10.91, 0.213, 12.544], [-8.467, 2.972, 12.559], [-3.625, 2.971, 12.547], [-13.32, 2.969, 12.544], [-5.122, 4.2, 12.956], [-0.28, 4.199, 12.951], [-9.968, 4.197, 12.953], [-9.414, 1.443, 12.951], [-4.571, 1.444, 12.956], [-14.263, 1.441, 12.953], [-7.767, 3.315, 14.313], [-2.89, 3.319, 14.287], [-12.622, 3.305, 14.3], [-6.803, 0.563, 14.286], [-1.927, 0.559, 14.313], [-11.608, 0.549, 14.301], [-9.496, 4.966, 16.061], [-4.64, 5.024, 15.936], [-14.39, 4.962, 15.99], [-5.052, 2.268, 15.935], [-0.199, 2.212, 16.06], [-9.841, 2.204, 15.993], [-8.349, 3.421, 16.1], [-3.539, 3.44, 16.044], [-13.239, 3.425, 16.066], [-6.153, 0.684, 16.042], [-1.345, 0.665, 16.1], [-10.993, 0.668, 16.067], [-7.434, 1.878, 16.908], [-2.669, 1.877, 16.858], [-12.294, 1.875, 16.843], [-7.024, 4.633, 16.856], [-2.257, 4.634, 16.909], [-11.939, 4.632, 16.844], [-23.785, 4.676, 19.175], [-20.823, 4.679, 19.154], [-17.978, 4.679, 19.164], [-15.02, 4.682, 19.157], [-26.682, 4.682, 19.195], [-23.775, 7.436, 19.158], [-20.817, 7.436, 19.164], [-17.973, 7.434, 19.152], [-15.01, 7.434, 19.175], [-26.652, 7.438, 19.195], [-25.213, 6.061, 21.239], [-22.298, 6.056, 21.234], [-19.402, 6.061, 21.228], [-16.493, 6.058, 21.227], [-13.58, 6.058, 21.249], [-25.216, 3.3, 21.25], [-22.302, 3.302, 21.227], [-19.394, 3.305, 21.228], [-16.498, 3.3, 21.234], [-13.582, 3.306, 21.238], [-23.759, 4.68, 23.341], [-20.852, 4.68, 23.341], [-17.944, 4.68, 23.341], [-15.037, 4.68, 23.341], [-26.667, 4.68, 23.341], [-23.759, 7.436, 23.341], [-20.852, 7.436, 23.341], [-17.944, 7.436, 23.341], [-15.037, 7.436, 23.341], [-26.667, 7.436, 23.341], [-25.213, 6.058, 25.379], [-22.306, 6.058, 25.379], [-19.398, 6.058, 25.379], [-16.491, 6.058, 25.379], [-13.583, 6.058, 25.379], [-25.213, 3.302, 25.379], [-22.306, 3.302, 25.379], [-19.398, 3.302, 25.379], [-16.491, 3.302, 25.379], [-13.583, 3.302, 25.379]]}, "run_times": ["search of a film's placings with PET-MAD (124 atoms): 133 s on 16 vCPUs (AMD EPYC).", "r²SCAN+rVV10 relaxation of a slab, 5 runs (40 to 124 atoms): 63 to 530 s each on 16 vCPUs (AMD EPYC, Intel Xeon).", "r²SCAN+rVV10 levels of a slab (124 atoms): 176 s on 16 vCPUs (Intel Xeon)."]}